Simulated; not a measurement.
{"formula": "NaTlTcCl6", "space_group": "P-31c", "property": "refractive index and optical absorption", "method": {"name": "r²SCAN+rVV10 by independent particles, moved to HSE06's gap, without excitons, local fields, phonons or spin–orbit coupling", "program": "dft", "known_error": "We have no test on magnets, and in our tests on 54 other crystals with direct gaps over 1.2 eV, it missed the refractive index measured below the gap by 3% on average."}, "notes": ["In a magnet one shift for all transitions is crude, and those within an ion's own shell, which colour many such crystals, are missing. With Tl, spin–orbit coupling could lower the edge by anything from almost nothing to about 1.2 eV, and no value from this spectrum is corrected for that. If p, d or f levels of Tl form a band edge, spin–orbit coupling mixes them, which can brighten a weak or forbidden transition, though not one that parity forbids.", "Spin–orbit coupling, which is left out, may change the gap and this spectrum.", "The onsets share the error of HSE06's gap. In our one test on a magnet of a 4d or 5d metal HSE06's gap was about 2 eV wider than the measured one, and in 44 magnetic insulators of 3d metals it missed by 0.7 eV on average.", "The remaining notes are on the crystal's structure and ground state.", "Without a U, the gap in r²SCAN+rVV10 of a compound with moments on an open d shell can be several times too narrow.", "r²SCAN+rVV10 can choose the wrong magnetic order, or give one to a crystal that really has none."], "caution": "Some of these results are doubtful; see the notes after them.", "values": {"refractive_index_at_long_wavelengths": 1.99, "electronic_permittivity": 3.95, "refractive_index_at_589_nm": 2.13, "refractive_index_at_589_nm_by_polarisation": {"across c": 2.12, "along c": 2.16}, "birefringence_at_long_wavelengths": 0.023, "birefringence_at_589_nm": 0.043, "abbe_number": null, "onset_of_direct_absorption_at_1_per_μm_eV": 2.61, "onset_above_band_gap_eV": 0.08, "onset_of_direct_absorption_at_10_per_μm_eV": 2.77, "direct_absorption_at_589_nm_per_μm": 0, "efficiency_of_an_ideal_solar_cell_0.5_μm_thick_by_direct_absorption_percent": 10.3}, "structure": {"cell": {"a": 6.816, "c": 12.665}, "sites": [["Na", "2c", "1/3", "2/3", 0.25], ["Tl", "2b", 0, 0, 0], ["Tc", "2d", "2/3", "1/3", 0.25], ["Cl", "12i", 0.0437, 0.393, 0.6412]], "relaxed_in": "r²SCAN+rVV10", "starting_structure": "a calculated one from the Alexandria database"}, "ground_state": {"method": "r²SCAN+rVV10", "program": "dft", "energy_above_hull_meV_per_atom": 63, "magnetic_order": "antiferromagnetic"}, "notes_on_the_results": {"notes": ["Every transition is moved up by 0.72 eV, which makes the least direct gap 2.53 eV, as in HSE06. That is also its band gap.", "The transition across r²SCAN+rVV10's least direct gap is forbidden or nearly so: its Kane energy 2|p|²/m is under 0.01 eV. The first transition at that point whose mean Kane energy is 1 eV or more lies 1.01 eV higher.", "The polarisations' onsets lie close together: their spread, from where one reaches 1 per μm to where all do, is 0.04 eV.", "Up to 10 eV, the mean ε₂, smoothed by 0.1 eV, has 5 peaks, of which the lowest in energy and the most prominent are 1.7 at 2.9 eV, 4.1 at 4.2 eV, 5.2 at 6.6 eV and 4.9 at 7.2 eV.", "The mean index rises by 0.2321 from 656 to 486 nm, for an Abbe number of 4.9, which doesn't count, since the crystal absorbs at or near those wavelengths.", "Sunlight (AM1.5G) offers 5.8 mA/cm² above the band gap of 2.53 eV, of which a film 500 nm thick on a mirror, with no reflection at its front, absorbs 5.0. With only the radiative loss of a perfect absorber with that gap, a film's efficiency would be 10.3%.", "The order of its spins splits polarisations that the given structure makes alike, so the spread of the onsets is unsure, and the birefringence may owe something to that order."]}, "run_times": {"this_property": ["HSE06 single point with band energies (36 atoms, 6 k-points, bands at 8 k-points, spin-polarised): 3.5 min on 32 vCPUs (Intel Xeon).", "r²SCAN+rVV10 single point with independent-particle optics (36 atoms, 54 k-points, 358 bands, k·p interpolation between the k-points, spin-polarised): 5.8 min on 16 vCPUs (Intel Xeon).", "r²SCAN+rVV10 single point with independent-particle optics (36 atoms, 54 k-points, 1 k-point for the optics, 86 empty bands, spin-polarised): 2.1 min on 16 vCPUs (Intel Xeon).", "Together these used 4.0 vCPU-hours."]}}